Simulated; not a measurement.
{"formula": "Pd8AlP2", "space_group": "C2/m", "property": "plasma frequency and Fermi velocity", "method": {"name": "r²SCAN", "program": "The DFT code and BoltzTraP2 26.3.1", "known_error": "In our tests on 28 metals, its plasma frequencies missed the measured ones by 13% in the median and were mostly too high, most of all in the magnets Fe and FeSn, at 1.7 and 2.6 times the measured."}, "notes": ["BoltzTraP2 interpolated the bands from 2860 irreducible k-points. The sums over the Fermi surface are at 300 K, without spin–orbit coupling. The plasma frequency is Drude's, unscreened. All electrons are taken to have one mean free path λ, which isn't calculated. Correlations that make electrons heavier are left out."], "values": {"plasma_frequency_eV": 3.9, "rms_fermi_velocity_1e5_m_per_s": 5.18, "resistivity_times_mean_free_path_1e-16_ohm_m2": 17.9, "lowest_plasma_frequency_eV": 3.55, "highest_plasma_frequency_eV": 4.15, "resistivity_times_mean_free_path_along_best_axis_1e-16_ohm_m2": 16.1, "resistivity_times_mean_free_path_along_worst_axis_1e-16_ohm_m2": 20.7}, "structure": {"cell": {"a": 7.284, "b": 10.615, "c": 4.337, "beta": 105.09}, "sites": [["Pd", "4g", 0, 0.241, 0], ["Pd", "4i", 0.3726, 0, 0.1815], ["Pd", "8j", 0.194, 0.1287, 0.5894], ["Al", "2a", 0, 0, 0], ["P", "4h", 0, 0.3227, 0.5]], "relaxed_in": "r²SCAN", "starting_structure": "a calculated one from the Alexandria database"}, "ground_state": {"method": "r²SCAN", "program": "dft", "energy_above_hull_meV_per_atom": 50, "magnetic_order": "none"}, "notes_on_the_results": {"notes": ["The plasma frequency is 4.15 eV at 20° from [10−1], 3.97 along b and 3.55 at 9° from [101], with a root mean square of 3.90. On their own k-mesh, these sums have 0.32 states per eV and atom at the Fermi level.", "The resistivity times λ is 16.1 × 10⁻¹⁶ Ω m² at 17° from [10−1], 17.5 along b and 20.7 at 12° from [101], with a harmonic mean of 17.9."]}, "run_times": {"this_property": ["r²SCAN single point with band energies, 9 runs (11 atoms, 288 k-points): from 14 s (bands at 128 k-points) to 34 s (bands at 953 k-points) on 16 vCPUs (AMD EPYC), summing to 3.6 min.", "BoltzTraP2, band interpolation and Boltzmann transport, 4 runs (11 atoms, 6 bands): from 3 s (128 irreducible k-points) to 54 s (2,860 irreducible k-points) on 4 vCPUs (AMD EPYC), summing to 68 s.", "Together these used 62 vCPU-minutes."]}}